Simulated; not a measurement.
{"formula": "ThB4O8", "space_group": "C2/c", "property": "large polarons", "method": {"name": "r²SCAN, by Fröhlich's model and Feynman's solution of it, from the band masses, the Born charges and the vibrations at Γ", "program": "dft", "known_error": "In our tests on six simple semiconductors and halides, the electrons' coupling lay within 20% of the value that follows from measurements in five (listed by Devreese, arXiv:cond-mat/0004497) and was half of it in CuCl (whose measured phonon we took from memory), and holes, edges of d or f bands and compounds of Pb, Bi or Po weren't tested."}, "notes": ["Spin–orbit coupling is left out. Where an edge is made of the levels of Th, other than s levels, it can change that carrier's mass severalfold, and the other values change with the mass.", "Masses are in electron masses, at the polar phonons' energy from each band edge, and α is the Fröhlich coupling. The model leaves out short-range forces, which can trap a carrier whatever its α.", "Here k is in the reciprocal vectors of the cell that is given.", "The remaining notes are on the crystal's structure and ground state.", "The gap in r²SCAN is typically 20 to 30% too narrow, by our tests."], "caution": "Some of these results are doubtful; see the notes after them.", "values": {"electron_frohlich_coupling": null, "electron_polaron_binding_meV": null, "electron_polaron_mass_m_e": null, "hole_frohlich_coupling": 6.01, "hole_polaron_binding_meV": null, "hole_polaron_mass_m_e": null, "mean_longitudinal_polar_phonon_meV": 72}, "structure": {"cell": {"a": 16.124, "b": 4.202, "c": 7.317, "beta": 114.66}, "sites": [["Th", "4e", 0, 0.1904, 0.25], ["B", "8f", 0.1413, 0.3104, 0.9924], ["B", "8f", 0.196, 0.1977, 0.7046], ["O", "8f", 0.0523, 0.237, 0.9873], ["O", "8f", 0.133, 0.1973, 0.798], ["O", "8f", 0.1572, 0.3504, 0.5109], ["O", "8f", 0.2161, 0.1444, 0.1676]], "relaxed_in": "r²SCAN", "starting_structure": "a calculated one from the Materials Project"}, "ground_state": {"method": "r²SCAN", "program": "dft", "energy_above_hull_meV_per_atom": 0, "magnetic_order": "none"}, "notes_on_the_results": {"notes": ["ε∞ is 3.58 and ε₀ is 13.0, and 1/ε∞ − 1/ε₀, as a mean over directions, is 0.202. The longitudinal polar modes that screen most lie between 21 and 156 meV. One mean stands for them only roughly.", "Electrons, at the zone-boundary point k = (0.5, 0.5, −0.5): their bands are flat in some direction, so they have no mass, and the model doesn't apply.", "Holes, at the zone-boundary point k = (1, 0, 0): the conductivity mass is 3.2, and α uses ⟨√m⟩² = 4.0. Summed over the polar modes, α is 6.01, and with a mean phonon of 72 meV the length √(ħ/2mω) is 3.7 Å. The polaron is bound by 482 meV, and its mass is 79. With the band's anisotropy, the coupling is taken to add to the polaron's mass as α = 7.67 would in a round band. By direction and band, the masses run from about 1.4 to 11 or more, so one mass stands for them only roughly. The polaron's binding and mass count as no value, since so strongly coupled a carrier may well trap itself and hop, which a large polaron's model doesn't describe. Another valley at a point near k = (0.8, 0.46, −0.01), 0.11 eV further from the gap, is left out."]}, "run_times": {"this_property": ["r²SCAN DFPT Γ-point phonons, permittivity and Born charges with their ground state (26 atoms, 48 k-points, further k-points of its own for the field's response): 41 s on 16 vCPUs (AMD EPYC).", "r²SCAN single point with band energies, 5 runs (26 atoms, 48 k-points): from 7 s (bands at 23 k-points) to 15 s (bands at 189 k-points) on 16 vCPUs (AMD EPYC), summing to 48 s.", "r²SCAN single point with band energies, 2 runs (26 atoms, 48 k-points, bands at 5 k-points): 9 to 10 s each on 4 vCPUs (AMD EPYC).", "Together these used 25 vCPU-minutes."]}}